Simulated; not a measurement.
{"formula": "Na3CeF8", "space_group": "Pm-3m", "property": "optical response and colour of a metal", "method": {"name": "r²SCAN", "program": "dft", "known_error": "In our tests on 21 metals, its reflectance near 633 nm missed the measured one by 4 percentage points in the median, but by 19 to 28 in copper, TiN and AuAl₂, and in an earlier test by 38 in VN."}, "notes": ["The spectrum is that of independent particles, without local fields or spin–orbit coupling. The free electrons' damping isn't calculated, but taken as 0.1 eV. The transitions between bands are smeared by 0.1 eV, and their lifetimes, which would smooth peaks and dips, are left out.", "A reflectance is a flat surface's at normal incidence, and the colour is that of its mirror reflection in daylight. They and ε are means over polarisations. The film is free-standing and has that mean ε, and the sunlight is AM1.5G. The sphere is far smaller than the wavelength, and a value for a range is a mean over photon energy.", "These are the figures of the magnetic order that is given, and can change much with that order. The plasma energy and colour can be far off if the moments are false. Correlation, which makes the electrons of a narrow f band heavier, is left out, so the real plasma energies are probably lower. r²SCAN misplaces the f levels of Ce, so the transitions from or to them are unreliable.", "The lowest plasmon is taken as the first energy at which ε₁ rises through zero with an ε₂ under 2, or under 5 if that zero is sharp. The strongest peak of energy loss can lie far higher.", "The remaining notes are on the crystal's structure and ground state.", "r²SCAN leaves the 4f electron of trivalent Ce at the Fermi level, which can make an insulator a metal. A partly filled 4f shell has several states in r²SCAN, and a calculation can end in one that is up to 0.1 eV per atom above the lowest.", "Without a U, r²SCAN can turn an insulating oxide or halide with moments into a metal.", "r²SCAN can give a metal moments that are too large, or that the real one lacks, and can choose the wrong order."], "caution": "The crystal's structure or ground state is in some doubt; see the notes after the results.", "values": {"unscreened_plasma_energy_of_free_electrons_eV": 1.32, "lowest_plasmon_eV": 0.97, "interband_onset_eV": null, "width_of_clear_window_above_plasmon_eV": 2.57, "reflectance_percent": {"450 nm": 4, "550 nm": 3, "633 nm": 2, "650 nm": 2}, "permittivity_at_633_nm": {"ε1": 1.8, "ε2": 0.09}, "interband_ε2": {"0.5 eV": 3.1, "0.75 eV": 0.24, "1 eV": 0.34, "1.25 eV": 0.48, "1.5 eV": 0.04, "2 eV": 0.07, "3 eV": 0.0, "5 eV": 0.94}, "colour_CIELAB": {"L*": 20, "a*": -3, "b*": -6, "C*": 6}, "sunlight_absorbed_by_an_opaque_piece_percent": 88, "daylight_through_a_10_nm_film_percent": 98, "absorption_of_a_small_sphere_in_water_um2_per_um3": {"400 to 700 nm": 0.84, "700 to 1350 nm": 2.7}, "mean_interband_ε2_from_800_to_2500_nm": 0.51}, "structure": {"cell": {"a": 5.439}, "sites": [["Na", "3c", 0, 0.5, 0.5], ["Ce", "1a", 0, 0, 0], ["F", "8g", 0.2399, 0.2399, 0.2399]], "relaxed_in": "r²SCAN", "starting_structure": "a calculated one from the Alexandria database"}, "ground_state": {"method": "r²SCAN", "program": "dft", "energy_above_hull_meV_per_atom": 50, "magnetic_order": "ferromagnetic", "kind_of_order_is_decided_in_this_method": false}, "notes_on_the_results": {"notes": ["With the transitions between bands, the lowest plasmon lies at 0.97 eV, where the mean ε₁ rises through zero and ε₂, with the free electrons' part, is 0.44.", "Up to 8 eV, the mean ε₂ of the transitions between bands has local peaks of 0.60 at 1.2 eV, 0.23 at 2.5 eV, 1.8 at 3.8 eV and 1.3 at 5.7 eV. It is already over 1 at 0.3 eV, the lowest energy that is looked at, so no onset is given. But it falls under 1 higher up. Counting only energies below 5 eV, it stays there longest from 0.61 eV, and that stretch ends at 3.54 eV. It stays under 1 from the plasmon up to 3.54 eV, which is a clear window of 2.57 eV.", "Between 0.5 and 5 eV, a small sphere of it in water absorbs with its most prominent peak at 0.69 eV, where its cross-section for each volume is 74 μm² per μm³ and ε is −3.3 + 0.94i. The sphere's plasmon needs ε₁ near −3.5 and a small ε₂.", "The remaining notes are on the crystal's structure and ground state.", "The magnetic order is undecided, since a rougher run with opposed spins, which are slight within the atomic spheres, ended near or below parallel spins and wasn't followed up.", "The ground state's Fermi level lies about 0.2 eV below a gap of about 2.9 eV, with 1 hole between them for every 12 atoms."]}, "run_times": {"this_property": ["r²SCAN single point with independent-particle optics (12 atoms, 9×9×9 k-mesh, 63 empty bands, k·p interpolation between the k-points, spin-polarised): 9.0 min on 4 vCPUs (Intel Xeon)."]}}